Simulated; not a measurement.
{"step": "Si–H + H on an anion → bare Si + H₂, in a cell of charge +1", "site": "a dangling bond on Si, backed by one Ge, one O and one Si", "place": "0.4 Å into the Si₀.₅Ge₀.₅ from interface 4, the lower (001) face of Si₀.₅Ge₀.₅ under SiO₂", "stack": "HfO₂/SiO₂ on Si₀.₅Ge₀.₅(001)", "series": ["H that takes the H off one passivated site (at H114, a dangling bond on Si, backed by one Ge, one O and one Si) in a stack of HfO₂/SiO₂ on Si₀.₅Ge₀.₅(001), by that H", "the step X–H + H on an anion → bare X + H₂, in a cell of charge +1 (X is the site's own atom), at the dangling bonds in a stack of HfO₂/SiO₂ on Si₀.₅Ge₀.₅(001)", "X–H + H on an anion → bare X + H₂, in a cell of charge +1 (X is the site's own atom), at the dangling bond that H114 leaves in a stack of HfO₂/SiO₂ on Si(001), and in stacks of the same bonding, by the channel's share of Ge"], "model": "The clean cell has 289 atoms and is 10.9 × 10.9 Å in the plane. It repeats 16 Å of Si₀.₅Ge₀.₅, 6 Å of amorphous SiO₂, 10 Å of amorphous HfO₂ and 6 Å of amorphous SiO₂, with no vacuum. The cell is a periodic stack of 16 Å of Si₀.₅Ge₀.₅(001), at Si's r²SCAN lattice in the plane, and 10 Å of amorphous HfO₂, of about 9.5 g/cm³, with 6 Å of amorphous SiO₂ between them on each side. The alloy is ordered, and its outermost plane on each face is all Si. The channel's two faces have 24 Si–O and 4 Si–H bonds, and 2 Si–Si between their own atoms. The film has just enough oxygen to close every shell. The learned potentials NEP89 and PET-MAD melted the film and cooled it over about 160 ps, with restraints that kept the faces' chosen bonds, the layers and a small dipole, and kept it from crystallising. It was chosen from several such quenches for a clean gap and a weak field in the channel, in r²SCAN, as HfO₂/SiO₂ on Si(001), whose elements were then changed. r²SCAN made and undid 12 defects in it, to let it settle, and relaxed its atoms and its period. A real interface has many local structures, and this is only one model.", "method": "Plane-wave PAW DFT in our DFT code, with waves that fade out about a cutoff of 510 eV and end at 561, the one k-point (¼, ¼, ¼) and 0.01 eV of Gaussian smearing. A model of springs sketched routes for this step, with its possible partners and the sides from which they meet. A learned potential followed those, and proposed 3 routes. The meta-GGA r²SCAN took a single point at each one's top, and relaxed the ends of each, with all atoms free in a fixed lattice. It ran a climbing-image nudged elastic band of five inner images on 1 of them. The screened hybrid HSE06 then relaxed that route's ends and band again. The values in the double range-separated hybrid HISS are single points on HSE06's structures. A charge's periodic images are removed by this study's own solution of Komsa and Pasquarello's model for layered dielectrics. A band edge is the bulk's in the same functional, lined up by the potential in its layer. Every functional's start, top and end were solved with a search for lower electronic states. This is one step at one site of one model, and another mechanism can be lower. The energies have no vibrations, tunnelling or temperature.", "known_errors": "Against 10 measured activation energies of H₂'s reaction with dangling bonds and of the H's loss, with zero-point terms, HSE06 was 0.35 eV off on average (16% of their size). That missed our marks, but beat predicting no change between like cases. The others' mean misses were: HISS 0.36 eV (17%), r²SCAN 0.39 eV (18%). At the Si and Ge of a channel, its barriers counted from H₂ in the gas were on average 0.33 eV too low (21%), and its energies to free an H atom 0.48 eV too high (18%). Some of the measured barriers count from H₂ dissolved in the oxide, which could move that first error by 0.1 eV (6%) either way. Those are all in Si, SiGe, SiC or SiO₂, and no other material's, passivant's or step's energy was checked. This stack's HSE06 barrier for holes from amorphous HfO₂ into amorphous SiO₂, as a mean over its interfaces, is 0.54 eV (53%) under the median of 2 laboratories' measurements. This stack's HSE06 barrier for electrons from Si₀.₅Ge₀.₅ into amorphous SiO₂, as a mean over its interfaces, is 0.75 eV (24%) under one laboratory's measurement. In 162 cases drawn at random, a wider search from another seed found a top over 0.1 eV lower in r²SCAN for 11, by up to 1.05 eV (65% of its barrier). In 124 cases, VASP's r²SCAN barrier on the same structures differed by 0.01 eV on average (0.9%). A site alone was relaxed once from the clean stack's structure, with no search for lower forms. ", "notes": ["In r²SCAN another route's start, with the reactants placed otherwise, lies 0.34 eV under this one's, so the barrier from there is that much higher."], "conventions": "The reaction energy is the end's less the start's. Each is this route's own local minimum, with the reactants or the products side by side, and their lowest form can lie well under it. Atoms keep their numbers in the clean stack, but for added ones and the site's own H, which follow those, and z runs across the layers. Each near atom is given in one periodic image, so a bond may cross the cell's edge. An IAO charge is an atom's charge in our DFT code's intrinsic atomic orbitals. This thin cell's gap is wider than the bulk's, so it can hold a carrier on atoms that it would leave in a thick layer.", "bonds_in_HSE06": {"broken": ["Si4–H290", "O115–H291"], "formed": ["H290–H291"]}, "barrier_eV": {"HSE06": 0.9, "HISS": 1.06, "r²SCAN": 0.75}, "reverse_barrier_eV": {"HSE06": 0.68, "HISS": 0.78, "r²SCAN": 0.71}, "reaction_energy_eV": {"HSE06": 0.23, "HISS": 0.28, "r²SCAN": 0.04}, "eV over the neutral dangling bond alone, H₂ in the gas and a hole at the valence edge of Si₀.₅Ge₀.₅": {"start": {"HSE06": -0.19, "HISS": -0.36, "r²SCAN": 0.15}, "top": {"HSE06": 0.71, "HISS": 0.7, "r²SCAN": 0.91}, "end": {"HSE06": 0.04, "HISS": -0.08, "r²SCAN": 0.19}}, "agreement_of_the_functionals": {"spread_of_the_barrier": "0.31 eV, or 34% of HSE06's barrier", "all_give_the_reaction_energy_one_sign": true}, "paths": {"HSE06": {"distance_along_it_angstrom": [0.0, 1.31, 2.44, 3.82, 5.05, 6.45, 7.77], "uncorrected_energy_eV": [0.0, 0.11, 0.93, 0.44, 0.39, 0.38, 0.34], "lengths_angstrom": {"Si4–H290": [1.49, 1.5, 1.78, 2.37, 2.61, 3.34, 4.07], "O115–H291": [0.98, 0.97, 1.38, 2.42, 3.04, 3.57, 4.25], "H290–H291": [3.38, 2.17, 0.94, 0.75, 0.75, 0.75, 0.75]}}, "r²SCAN": {"distance_along_it_angstrom": [0.0, 1.39, 2.43, 3.91, 5.73, 7.59, 7.86], "uncorrected_energy_eV": [0.0, 0.12, 0.78, 0.32, 0.25, 0.17, 0.16], "lengths_angstrom": {"Si4–H290": [1.49, 1.51, 1.77, 2.46, 3.21, 4.17, 4.07], "O115–H291": [0.98, 0.97, 1.37, 2.38, 3.34, 4.3, 4.28], "H290–H291": [3.39, 2.1, 0.96, 0.75, 0.75, 0.75, 0.75]}}}, "hydrogen's_vibrations_in_r²SCAN": {"moving_atoms_with_all_others_held": ["H290", "H291"], "harmonic_modes_per_cm": {"start": [515, 641, 739, 1134, 2121, 3420], "top": ["579i", 501, 850, 1072, 1277, 1628], "end": [218, 259, 310, 379, 749, 4265]}, "zero_point_energy_to_add_eV": {"barrier": {"H": -0.201, "D": -0.142}, "reverse_barrier": {"H": -0.053, "D": -0.037}, "reaction_energy": {"H": -0.148, "D": -0.105}}}, "rates": {"about": "Estimates as (kT/h) exp(−barrier/kT), with any zero-point term above, and with no entropy or tunnelling. They are for atoms that already lie as at that end, so the supply of a reactant isn't in them. A barrier under 0.15 eV has none, nor has a path with no top between its ends, or an end that is held or that lies over a dip. The isotope ratio is from the harmonic partition functions of the modes above. An error of 0.1 eV is a factor of 18 at 125 °C, and of 6 at 400 °C.", "forward at 125 °C": {"log10_per_second": {"HSE06": 4.1, "HISS": 2.0, "r²SCAN": 6.0}, "spread_in_decades": 4.0, "rate_over_that_with_D_for_every_moving_H": 6.0}, "forward at 400 °C": {"log10_per_second": {"HSE06": 7.9, "HISS": 6.7, "r²SCAN": 9.0}, "spread_in_decades": 2.3, "rate_over_that_with_D_for_every_moving_H": 3.0}, "reverse at 125 °C": {"log10_per_second": {"HSE06": 5.0, "HISS": 3.7, "r²SCAN": 4.6}, "spread_in_decades": 1.3, "rate_over_that_with_D_for_every_moving_H": 3.0}, "reverse at 400 °C": {"log10_per_second": {"HSE06": 8.5, "HISS": 7.7, "r²SCAN": 8.2}, "spread_in_decades": 0.8, "rate_over_that_with_D_for_every_moving_H": 2.4}}, "electrons_in_HSE06": {"gap of Si₀.₅Ge₀.₅, eV": 0.74, "start": {"iao_charges": {"H290": -0.12, "H291": 0.44, "Si4": 0.72, "O115": -0.72}}, "top": {"iao_charges": {"H290": -0.16, "H291": 0.25, "Si4": 0.83, "O115": -0.8}, "localised orbitals over the valence edge of Si₀.₅Ge₀.₅": [{"eV": 0.86, "spin": "both", "filling": 0.0, "largest_shares": {"Si4": 0.1, "Si5": 0.08, "H291": 0.05, "H290": 0.04}}]}, "end": {"iao_charges": {"H290": 0.02, "H291": 0.03, "Si4": 0.83, "O115": -0.9}, "localised orbitals over the valence edge of Si₀.₅Ge₀.₅": [{"eV": 0.33, "spin": "both", "filling": 0.0, "largest_shares": {"Si4": 0.41}}]}}, "ends_in_HSE06": {"start": [{"atom": "H290", "bonds_angstrom": {"Si4": 1.49}}, {"atom": "H291", "bonds_angstrom": {"O115": 0.975}}, {"atom": "Si4", "bonds_angstrom": {"H290": 1.49, "O110": 1.632, "Si10": 2.325, "Ge15": 2.368}, "bond_angles_degrees": [103.6, 104.2, 108.7, 112.2, 112.4, 114.7]}, {"atom": "O115", "bonds_angstrom": {"H291": 0.975, "Si185": 1.733, "Si5": 1.833}, "bond_angles_degrees": [108.7, 110.8, 133.0]}], "end": [{"atom": "H290", "bonds_angstrom": {"H291": 0.753}}, {"atom": "H291", "bonds_angstrom": {"H290": 0.753}}, {"atom": "Si4", "bonds_angstrom": {"O110": 1.6, "Si10": 2.268, "Ge15": 2.321}, "bond_angles_degrees": [111.2, 111.9, 128.7]}, {"atom": "O115", "bonds_angstrom": {"Si185": 1.613, "Si5": 1.636}, "bond_angles_degrees": [139.7]}]}, "near_atoms_in_HSE06_angstrom": {"start": {"H291": [1.97, 0.2, -0.46], "H290": [-1.18, -0.99, -0.24], "O115": [1.38, 0.96, -0.32], "Si185": [0.92, 1.59, -1.87], "Si4": [-1.79, -1.55, 1.0], "Si5": [1.7, 1.75, 1.3], "O152": [-0.66, 1.89, -1.72], "O199": [1.4, 0.35, -2.77], "Si14": [2.65, -0.08, 2.38], "Si13": [-0.21, 2.65, 2.29], "Ge15": [-0.23, -2.77, 2.3], "O110": [-2.92, -2.66, 0.58], "Si10": [-2.99, -0.01, 2.27], "O161": [1.93, 2.82, -2.0], "O108": [2.48, -2.87, 0.84], "Si8": [3.63, -1.73, 0.92], "O118": [3.8, -1.33, -0.69], "O177": [2.35, -3.13, -2.05], "Si6": [3.32, 3.54, 1.23], "Si154": [3.84, -2.44, -1.94], "O134": [0.56, -0.64, -4.98], "O155": [-3.48, -2.96, -2.49], "O267": [-2.65, 1.41, -4.4], "H116": [3.74, 3.89, -0.14], "Si3": [-3.86, -3.92, 0.99], "O192": [-0.39, -3.01, -4.55], "Ge19": [-4.29, -1.47, 3.65], "Si166": [0.81, -2.19, -5.38], "Hf266": [-2.84, -2.64, -4.36], "O187": [-3.68, -0.75, -4.61]}, "top, those over 0.1 Å from the start": {"H291": [0.0, 0.0, 0.0], "H290": [-0.69, -0.63, 0.12], "O115": [0.99, 0.93, -0.23], "Si185": [0.85, 1.5, -1.8], "Si4": [-1.71, -1.52, 1.27], "Si5": [1.61, 1.68, 1.21], "O152": [-0.74, 1.84, -1.84], "Ge15": [-0.13, -2.81, 2.4], "O110": [-2.75, -2.55, 0.57], "Si10": [-3.0, 0.07, 2.33], "O161": [1.92, 2.7, -1.93], "O118": [3.9, -1.4, -0.72], "Si3": [-3.75, -3.83, 0.96]}, "end, those over 0.1 Å from the start": {"H291": [-1.23, -1.01, -3.05], "H290": [-1.74, -1.25, -2.55], "O115": [1.21, 1.06, -0.26], "Si185": [0.91, 1.53, -1.77], "Si4": [-1.96, -1.67, 1.49], "Si5": [1.64, 1.71, 1.19], "O152": [-0.7, 1.85, -1.8], "Ge15": [-0.16, -2.83, 2.4], "O110": [-2.93, -2.65, 0.68], "Si10": [-3.08, 0.11, 2.34], "O118": [3.91, -1.41, -0.69]}}, "run_times": ["r²SCAN relaxation in our DFT code (289 atoms): 192 s on 16 vCPUs (AMD EPYC).", "r²SCAN single point with a search for lower states in our DFT code, 2 runs (288 to 289 atoms): 224 to 392 s each on 32 vCPUs (AMD EPYC, Intel Xeon).", "sketches of the reaction's routes from a model of springs: 4 s on 2 vCPUs (AMD EPYC).", "searches for saddles and their ends with a learned potential, and not DFT (290 atoms): 20 s on one shared H100.", "r²SCAN single point in our DFT code, 3 runs (290 atoms): 162 to 262 s each on 16 vCPUs (AMD EPYC 9755, Intel Xeon 6975P-C).", "r²SCAN relaxation of a reaction's end in our DFT code, 6 runs (290 atoms): 413 to 730 s each on 16 vCPUs (Intel Xeon).", "r²SCAN elastic band in our DFT code (290 atoms): 1,337 s on 32 vCPUs (AMD EPYC).", "r²SCAN single point with a search for lower states in our DFT code, 3 runs (290 atoms): 21 to 34 s each on one H100.", "r²SCAN relaxation of a reaction's end in our DFT code (288 atoms): 303 s on 32 vCPUs (Intel Xeon).", "HSE06 relaxation in our DFT code (289 atoms): 46 s on one H200.", "HSE06 single point with a search for lower states in our DFT code (289 atoms): 80 s on one H200.", "HSE06 relaxation of a reaction's end in our DFT code, 3 runs (288 to 290 atoms): 22 to 40 s each on one H100.", "HSE06 elastic band in our DFT code (290 atoms): 233 s on one H100.", "HSE06 single point with a search for lower states in our DFT code, 4 runs (288 to 290 atoms): 69 to 92 s each on one H100.", "HISS single point with a search for lower states in our DFT code, 4 runs (288 to 290 atoms): 85 to 126 s each on one H100.", "HISS single point with a search for lower states in our DFT code (289 atoms): 98 s on one H200.", "r²SCAN displacements of hydrogen in our DFT code, 3 runs (290 atoms): 628 to 2,676 s each on 16 vCPUs (AMD EPYC, Intel Xeon)."]}